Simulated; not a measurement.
{"title": "A matched pair for the selective deposition of Ru: Ru(tmm)(CO)₃, with aniline as the inhibitor, on TiN(100) and on Si₃N₄", "precursor": "Ru(tmm)(CO)₃ [tricarbonyl(trimethylenemethane)ruthenium]", "inhibitor": "aniline", "co-reactant": "H₂ [hydrogen]", "series": ["Selective deposition: each precursor, after aniline, on two surfaces. The first is bare TiN(100), and the second is amorphous Si₃N₄ with 4.3 NH₂ and 4.3 NH per nm²", "Selective deposition: Ru(tmm)(CO)₃ [tricarbonyl(trimethylenemethane)ruthenium], after each inhibitor, on two surfaces. The first is bare TiN(100), and the second is amorphous Si₃N₄ with 4.3 NH₂ and 4.3 NH per nm²"], "method": "Plane-wave PAW DFT, on periodic slabs. Learned potentials quenched any glass and proposed the poses and paths, and r²SCAN+rVV10 refined the lowest, so it gives the structures, bond lengths and charges. The other functionals' energies are single points on those structures, with hybrids only where the slab has a gap. A lower pose or path may exist, and only a few sorts of first reaction were searched. On a layer those were up to three sorts at what is left of the surface, and one attack on the inhibitor.", "known_errors": "Such calculations failed our test of whether they predict a measured selectivity. A kinetic rule, which we fixed beforehand, turned their energies into a call of growth on one surface, on the other, or with no selectivity. It was right for 22 of 50 published cases (44%), where always saying “no selectivity” is right for 25. Of the 25 selective cases it got 6 and had 3 backwards, and it called 9 of the other 25 selective. Where all the functionals agreed it was right for 19 of 38. On 24 further cases it got 11, as does that same guess. This tests the slabs, the energies and that rule together, and says nothing of any one energy's accuracy. The simpler comparisons of rates that are given here weren't tested themselves, and neither they nor the methods' agreement should be read as a forecast of whether or where a film grows. Each surface is one small, ideal patch, which is taken to stay as it is. A rate is that of the most reactive site that was found, however scarce, so a face with few such sites can seem as reactive as one with many. Steps, grain boundaries, dirt, later reactions, the precursor's decomposition in the gas and the growth of nuclei are left out, so a ratio of first steps' rates isn't a film's selectivity. This method's transition states missed our check against measurements: r²SCAN+rVV10 put 18 of 19, mostly of small molecules on silicon and metals, lower against the gas than experiments do, and was off by 0.38 eV on average (76% of their mean size, or 3.7 decades in a rate at 250 °C), and rev-vdW-DF2 by 0.30 eV (59%). A second check judged r²SCAN+rVV10's mean errors by pass marks that we fixed beforehand. Its measurements are mostly of small molecules, and its desorptions mostly of weakly bound ones, near 200 K. The 55 free-energy barriers to desorption from metals were 22% off, mostly too high, which passes, but is no better than guessing one value for all (rev-vdW-DF2 was 30% off, mostly too low, and misses). Without Au and Ag r²SCAN+rVV10's error is 32%, which would miss. The 31 on bare oxides and graphite were 18% off, which passes (rev-vdW-DF2 was 29% off, and misses). The 20 prefactors of desorption were 1.5 decades off, mostly too high, which only just passes, but is no better than guessing one value for all. The 16 free-energy barriers to a first reaction on metals were 26% off, mostly too low, which misses (rev-vdW-DF2 was 26% off, mostly too low, and misses). The 14 free-energy barriers to a layer's decomposition on metals were 51% off, mostly too high, which misses, and is no better than guessing one value for all (rev-vdW-DF2 was 50% off, and misses). The worst was four times too high, in a perfect layer that left its fragments no free site, and 3 more layers gave no value. The 10 chances that a precursor reacts at a collision were 4.2 decades off, too high in 8, which misses, and is no better than guessing one value for all (rev-vdW-DF2 was 4.0 decades off, too high in 8, and misses). About half of those references are our estimates from the dose that saturates a face, whereas the calculation is for its best site. The 12 chances that H₂ or CH₄ reacts at a collision with a metal were 1.6 decades off, too high in 12, which passes (rev-vdW-DF2 was 1.0 decades off, too high in 10, and passes). The 43 full layers' densities were 27% off, which misses. On metals the outcome was right for 42 of 43 molecules that react on heating, and 18 of 27 that leave whole, which misses. Another 5 of its slowest cases hadn't ended. No rate was checked for a precursor of Mo, Ru or Hf, on a native oxide, or for any precursor on a layer. The Si₃N₄ slab isn't in its lowest form. The values here count from the slab as it was prepared, unless they say otherwise.", "definitions": "Energies are electronic ones, in eV, with no zero-point term. A binding energy, a top and a reaction energy count from the surface and the molecule apart, and are negative where they lie lower. A reaction's top is its highest saddle, or what stands in for one, and its products may lie higher still. Its barrier is that top above the whole molecule's bound state, as it's given. No barrier was searched between that state and the gas or a path's start, so the desorption barrier is taken as the binding's size. A reaction's values are those of the site where its path was followed, and its product may lie lower at another. A table of the fastest reaction's rates takes each method's own fastest at each temperature. But on a layer each reaction's way in from the gas was followed too, and gives the top where it's the harder step. A layer's loss counts from the intact layer, with any co-reactant apart. It's that of one of the better-held molecules, so a weaker one may go sooner, and the last ones later. A method that has no value for it is given r²SCAN+rVV10's in the fates. Those and the uptakes are a freshly dosed layer's, before any co-reactant. A star marks what is bound to the surface, and ·H a molecule or ligand that has taken up a hydrogen.", "rates": {"about": "Rates are by transition-state theory, from each named method's energies on r²SCAN+rVV10's structures, with a value for each temperature. The spread is the range of the methods' logarithms. rev-vdW-DF2 and optB88-vdW are close kin, so their agreement shows little. Gases are ideal, with their translation, rigid rotation, symmetry number and spin. Calculated vibrations are r²SCAN+rVV10's harmonic ones, of the whole molecule and of the surface's light atoms that it engages. A small imaginary one counts as real, and any under 50 cm⁻¹ is raised to that. Estimated vibrations come from a rule of ours, which turns a gas's rigid motions into soft vibrations and is fitted to calculated ones, so their prefactors are only typical ones. On 919 calculated states, most of them outside that fit, it misses the free energy's thermal part by 12% on average (about 13-fold in a rate at 280 °C), and by far more with bulky ligands, so it's shifted to match a like calculated state where there is one. For a bulky precursor that is bonded or reacting on an insulator's layer, that shift instead comes from fits of ours to how tightly its structure is held, made on about 4,000 calculated states. With each face left out in turn, they miss those states' thermal part by 5% on average (about threefold in a rate at 250 °C). They're less sure in the most crowded states, and at a top that is no saddle. On a conductor's layer the same fits are used, and are less sure, since they were made on insulators. They're corrected there by half of their mean miss on the clean face, for that precursor or else for others. Every site is taken to cover 0.2 nm², to match the calculated one, to ignore its neighbours and to trap each molecule that strikes it while it's empty. Desorption follows from that by detailed balance. “At once” marks a constant over kT/h, about 10¹³ s⁻¹, where this theory fails and no spread is given. A reaction's rate is how fast an unreacted site is converted for good, if that were its only reaction. A product can fall back until its by-product leaves, or until a further step uses it up, which is assumed to take a second. Only the time that a site spends unreacted is counted, so a rate can exceed that step's. A layer's group that leaves as a molecule counts as lost only once it's in the gas. An H atom that splits off an arriving molecule on a metal is assumed not to return. The rate includes the wait for a molecule, so it can't exceed the collisions, and methods that all reach that limit may still differ on the barrier. Tunnelling, other conformers and a weakly bound molecule's free gliding are left out, so the spread isn't the whole error. These are single steps on an ideal face, and not rates of growth.", "celsius": [150, 250, 350], "pressures_Pa": {"precursor": 10, "inhibitor": 100, "co-reactant": 100}}, "surfaces": {"TiN(100)": {"is": "bare TiN(100)", "work_function_eV": {"r²SCAN+rVV10": 2.79}}, "Si₃N₄": {"is": "amorphous Si₃N₄ with 4.3 NH₂ and 4.3 NH per nm²", "note": "This is one patch of 1.2 nm² of one glass, whose sites differ from each other and from other patches'. Its top has tetrahedra that share an edge, which may be unusually reactive.", "slab's_band_edges_from_the_vacuum_eV": {"r²SCAN+rVV10": {"highest_filled": -4.53, "lowest_empty": -0.76}, "HSE06-D3(BJ)": {"highest_filled": -5.15, "lowest_empty": -0.75}}}}, "precursor_on_the_clean_surfaces": {"TiN(100)": {"cell": "1.16 nm², 104 atoms before the gas, 3×3 k-points and 540 eV", "whole_molecule": {"held_by": "2 bonds between its C and the face's Ti and 3 bonds between its O and the face's Ti", "shortest_distances_Å": {"its C to the face's Ti": 2.13, "its O to the face's Ti": 2.13}, "its_most_stretched_bond": "C–O, by 8%", "bader_charge_of_the_bound_molecule_e": -1.15, "binding_energy_eV": {"r²SCAN+rVV10": -1.53, "rev-vdW-DF2": -1.04, "optB88-vdW": -1.26, "spread": "0.49 eV (32%)"}, "vibrations": "calculated", "desorption": {"log10_prefactor_per_second_at_250_C": 19.3, "log10_rate_constant_per_second": {"r²SCAN+rVV10": [1.7, 7.4], "rev-vdW-DF2": [7.6, 9.9, 11.4], "optB88-vdW": [5.0, 7.8, 9.6]}}}, "fastest_reaction_by_r²SCAN+rVV10_at_250_C": {"equation": "Ru(tmm)(CO)₃ → Ru(tmm)(CO)₂* + CO*", "doubts": ["Some of these results are doubtful; see the notes after them."], "sort": "scission of its Ru–CO bond", "lengths_at_its_top_Å": {"Ru–C, parting": 2.74}, "bader_charge_of_the_gas's_atoms_at_its_end_e": -1.15, "reaction_energy_eV": {"r²SCAN+rVV10": -1.75, "rev-vdW-DF2": -1.32, "optB88-vdW": -1.57, "spread": "0.43 eV (25%)"}, "vibrations": "calculated", "log10_prefactor_per_second_at_250_C": 13.1, "notes_on_the_results": {"doubts": ["By r²SCAN+rVV10 at 250 °C its product mostly falls back, so its rate rests on the assumed further step, and would be higher if that is quicker, as when its parts move apart on the metal or one of them desorbs.", "Its reaction energy is that of a lower form of the product, to which no way was calculated."]}}, "other_reactions": [{"equation": "Ru(tmm)(CO)₃ → RuC₇H₆O₃*, with new covalent bonds", "r²SCAN+rVV10": {"reaction_energy_eV": -1.32}, "notes_on_the_results": {"doubts": ["At 250 °C its product mostly falls back."]}}, {"equation": "Ru(tmm)(CO)₃ → C₇H₅O₃Ru* + H*, by C–H scission, with the H going to the face's N", "r²SCAN+rVV10": {"reaction_energy_eV": 0.11}, "notes_on_the_results": {"doubts": ["At 250 °C its product mostly falls back."]}}]}, "Si₃N₄": {"cell": "1.16 nm², 105 atoms before the gas, 1×1 k-points and 540 eV", "whole_molecule": {"held_by": "no bond or hydrogen bond, going by distances", "shortest_distances_Å": {"its H to the face's N": 2.42}, "bader_charge_of_the_bound_molecule_e": -0.03, "binding_energy_eV": {"r²SCAN+rVV10": -0.68, "rev-vdW-DF2": -0.58, "optB88-vdW": -0.78, "HSE06-D3(BJ)": -0.76, "ωB97M-V": -0.72, "spread": "0.20 eV (29%)"}, "vibrations": "calculated", "desorption": {"log10_prefactor_per_second_at_250_C": 17.0, "log10_rate_constant_per_second": {"r²SCAN+rVV10": [10.3, 11.6, 12.4], "rev-vdW-DF2": [11.5, 12.6, "at once"], "optB88-vdW": [9.1, 10.6, 11.7], "HSE06-D3(BJ)": [9.3, 10.8, 11.8], "ωB97M-V": [9.8, 11.2, 12.1], "spread": [2.4, 2.0, null]}}}, "fastest_reaction_by_r²SCAN+rVV10_at_250_C": {"equation": "Ru(tmm)(CO)₃ → Ru(tmm)(CO)₂* + CO", "sort": "loss of its CO to the gas", "lengths_at_its_top_Å": {"Ru–C, parting": 2.59, "Ru–N, forming": 2.79}, "reaction_energy_with_the_by_product_in_the_gas_eV": {"r²SCAN+rVV10": 0.4, "rev-vdW-DF2": 0.5, "optB88-vdW": 0.27, "HSE06-D3(BJ)": 0.17, "ωB97M-V": 0.06, "spread": "0.44 eV (110%)"}, "desorption_barrier_of_the_by_product_eV": {"r²SCAN+rVV10": 0.23, "rev-vdW-DF2": 0.2, "optB88-vdW": 0.27, "HSE06-D3(BJ)": 0.23, "ωB97M-V": 0.22, "spread": "0.07 eV (30%)"}, "vibrations": "calculated", "log10_prefactor_per_second_at_250_C": 13.0}, "other_reactions": [{"equation": "N–H* + Ru(tmm)(CO)₃ → N–Ru(CO)₃(tmm·H)*", "doubts": ["Some of these results are doubtful; see the notes after them."], "r²SCAN+rVV10": {"reaction_energy_eV": -0.41}, "notes_on_the_results": {"doubts": ["At 250 °C its product mostly falls back.", "Its saddle is very loose, or another motion's.", "Its reaction energy is that of a lower form of the product, to which no way was calculated."]}}, {"equation": "Ru(tmm)(CO)₃ → RuC₇H₆O₃(NH₂)*, with what it took from the face in brackets", "r²SCAN+rVV10": {"reaction_energy_eV": -0.61}}]}}, "inhibitor_on_the_clean_surfaces": {"TiN(100)": {"cell": "1.16 nm², 104 atoms before the gas, 3×3 k-points and 510 eV", "whole_molecule": {"held_by": "1 bond between its N and the face's Ti", "shortest_distances_Å": {"its N to the face's Ti": 2.37}, "bader_charge_of_the_bound_molecule_e": -0.05, "binding_energy_eV": {"r²SCAN+rVV10": -1.35, "rev-vdW-DF2": -1.16, "optB88-vdW": -1.31, "spread": "0.19 eV (14%)"}, "vibrations": "calculated", "desorption": {"log10_prefactor_per_second_at_250_C": 17.6, "log10_rate_constant_per_second": {"r²SCAN+rVV10": [2.8, 5.7, 7.6], "rev-vdW-DF2": [5.0, 7.5, 9.1], "optB88-vdW": [3.2, 6.0, 7.9], "spread": [2.2, 1.8, 1.5]}}}, "fastest_reaction_by_r²SCAN+rVV10_at_250_C": {"equation": "aniline → NHPh* + H*, by N–H scission, with the H going to the face's N", "doubts": ["Some of these results are doubtful; see the notes after them."], "sort": "scission of its N–H bond at the face's N", "lengths_at_its_top_Å": {"N–H, parting": 1.37, "H–N, forming": 1.25}, "bader_charge_of_the_gas's_atoms_at_its_end_e": -0.31, "vibrations": "calculated and estimated", "log10_prefactor_per_second_at_250_C": 12.7, "notes_on_the_results": {"doubts": ["By r²SCAN+rVV10 at 250 °C its H could return within a second, so its rate holds only if that H is carried off."]}}, "other_reactions": [{"equation": "aniline → C₆H₆N* + H*, by C–H scission, on the face's metal atoms", "doubts": ["Some of these results are doubtful; see the notes after them."], "notes_on_the_results": {"doubts": ["Its reaction energy is that of a lower form of the product, to which no way was calculated."]}}, {"equation": "aniline → C₆H₆N* + H*, by C–H scission, with the H going to the face's N", "notes_on_the_results": {"doubts": ["At 250 °C its product mostly falls back."]}}]}, "Si₃N₄": {"cell": "1.16 nm², 105 atoms before the gas, 1×1 k-points and 510 eV", "whole_molecule": {"held_by": "1 hydrogen bond between its H and the face's N", "shortest_distances_Å": {"its H to the face's N": 2.11}, "bader_charge_of_the_bound_molecule_e": -0.02, "binding_energy_eV": {"r²SCAN+rVV10": -0.89, "rev-vdW-DF2": -0.82, "optB88-vdW": -0.97, "HSE06-D3(BJ)": -0.98, "ωB97M-V": -0.91, "spread": "0.16 eV (18%)"}, "vibrations": "calculated", "desorption": {"log10_prefactor_per_second_at_250_C": 17.1, "log10_rate_constant_per_second": {"r²SCAN+rVV10": [7.8, 9.6, 10.8], "rev-vdW-DF2": [8.7, 10.3, 11.4], "optB88-vdW": [6.8, 8.8, 10.1], "HSE06-D3(BJ)": [6.8, 8.8, 10.1], "ωB97M-V": [7.6, 9.4, 10.7], "spread": [1.9, 1.5, 1.3]}}}, "fastest_reaction_by_r²SCAN+rVV10_at_250_C": {"equation": "aniline → NHPh* + H*, by N–H scission, opening one of the face's Si–N bonds", "sort": "scission of its N–H bond", "lengths_at_its_top_Å": {"N–H, parting": 1.36, "N–Si, parting": 1.89, "H–N, forming": 1.26, "N–Si, forming": 2.05}, "bader_charge_of_the_gas's_atoms_at_its_end_e": -0.46, "vibrations": "calculated", "log10_prefactor_per_second_at_250_C": 11.9}, "other_reactions": [{"equation": "NH₂* + aniline → NHPh* + NH₃", "r²SCAN+rVV10": {"reaction_energy_with_the_by_product_in_the_gas_eV": -0.27}}]}}, "inhibitor_layers": {"TiN(100)": {"form": "a layer of C₆H₆N from aniline, held by N–Ti bonds (aniline → C₆H₆N* + ½ H₂)", "doubts": ["Some of these results are doubtful; see the notes after them."], "molecules_in_the_cell": 8, "height_Å": 6.5, "bonds_to_the_face": {"N–Ti": {"for_each_molecule": 1.0, "mean_Å": 1.97}}, "share_of_the_face_hidden_from_above": 0.92, "widest_opening_from_above_Å": 0.9, "widest_opening_with_one_missing_Å": 2.0, "energy_of_adding_the_first_eV": {"r²SCAN+rVV10": -1.27, "rev-vdW-DF2": -0.99, "optB88-vdW": -1.19, "spread": "0.28 eV (22%)"}, "loss_by_H₂": {"equation": "C₆H₆N* + H₂ → aniline + H*", "note": "In r²SCAN+rVV10 its top is crossed far faster than this, and the rate is set by the escape of what leaves.", "reaction_energy_with_the_by_product_adsorbed_eV": {"r²SCAN+rVV10": -0.02, "rev-vdW-DF2": 0.06, "optB88-vdW": 0.09, "spread": "0.11 eV"}, "reaction_energy_with_the_by_product_in_the_gas_eV": {"r²SCAN+rVV10": 1.66, "rev-vdW-DF2": 1.6, "optB88-vdW": 1.86, "spread": "0.26 eV (16%)"}, "vibrations": "calculated", "log10_rate_per_molecule_per_second": {"r²SCAN+rVV10": [-11.3, -7.4, -4.8], "rev-vdW-DF2": [-10.7, -6.9], "optB88-vdW": [-13.8, -9.4, -6.5]}}, "notes_on_the_results": {"doubts": ["The program warned of the cell with 4 molecules (density in vacuum).", "The program warned of the cell with 5 molecules (density in vacuum).", "The program warned of the cell with 6 molecules (density in vacuum).", "The program warned of the cell with 7 molecules (density in vacuum).", "The program warned of the cell with 8 molecules (density in vacuum).", "The program warned of the cell with 9 molecules (density in vacuum).", "The program warned of the layer with a hole (density in vacuum)."]}}, "Si₃N₄": {"no_layer": "No layer was built, since by r²SCAN+rVV10 the whole molecule leaves within a second even at 100 °C, and no reaction that was found would leave a lasting product within an hour at 1 kPa and up to 400 °C."}}, "precursor_on_a_full_layer": {"TiN(100)": {"cell": "1.78 nm², with 264 atoms in the slab and its layer, 2×2 k-points and a cutoff of 540 eV", "not_searched": ["The clean face's reaction Ru(tmm)(CO)₃ → C₇H₅O₃Ru* + H*, by C–H scission, with the H going to the face's N wasn't searched here.", "The clean face's reaction Ru(tmm)(CO)₃ → RuC₇H₆O₃*, with new covalent bonds wasn't searched here."], "whole_molecule": {"held_by": "no bond or hydrogen bond, going by distances", "shortest_distances_Å": {"its C to an inhibitor's H": 2.74}, "height_of_its_Ru_above_the_undisturbed_layer's_highest_heavy_atom_Å": 3.7, "bader_charge_of_the_bound_molecule_e": -0.01, "binding_energy_eV": {"r²SCAN+rVV10": -0.42, "rev-vdW-DF2": -0.35, "optB88-vdW": -0.53, "spread": "0.18 eV (43%)"}, "vibrations": "estimated", "desorption": {"log10_rate_constant_per_second": {"r²SCAN+rVV10": ["at once", "at once", "at once"], "rev-vdW-DF2": ["at once", "at once", "at once"], "optB88-vdW": [12.5, "at once", "at once"]}}}}}, "precursor_on_a_layer_with_one_molecule_missing": {"TiN(100)": {"cell": "1.78 nm², with 251 atoms in the slab and its layer, 2×2 k-points and a cutoff of 540 eV", "not_searched": ["The clean face's reaction Ru(tmm)(CO)₃ → C₇H₅O₃Ru* + H*, by C–H scission, with the H going to the face's N wasn't searched here.", "The clean face's reaction Ru(tmm)(CO)₃ → RuC₇H₆O₃*, with new covalent bonds wasn't searched here."], "whole_molecule": {"held_by": "bonding of its O to the face's Ti and hydrogen bonding of its O to an inhibitor's H", "shortest_distances_Å": {"its O to an inhibitor's H": 2.2, "its O to the face's Ti": 2.32}, "height_of_its_Ru_above_the_undisturbed_layer's_highest_heavy_atom_Å": -1.5, "bader_charge_of_the_bound_molecule_e": -0.11, "binding_energy_eV": {"r²SCAN+rVV10": -0.44, "rev-vdW-DF2": -0.15, "optB88-vdW": -0.57, "spread": "0.42 eV (95%)"}, "vibrations": "estimated", "desorption": {"log10_rate_constant_per_second": {"r²SCAN+rVV10": ["at once", "at once", "at once"], "rev-vdW-DF2": ["at once", "at once", "at once"], "optB88-vdW": [12.8, "at once", "at once"]}}}, "other_reactions": [{"equation": "[C₆H₆N]* + Ru(tmm)(CO)₃ → [C₆H₆N]Ru(tmm)(CO)₂* + CO, where the inhibitor's group is in square brackets", "doubts": ["Some of these results are doubtful; see the notes after them."], "r²SCAN+rVV10": {"reaction_energy_with_the_by_product_in_the_gas_eV": 0.98}, "notes_on_the_results": {"doubts": ["Its saddle wasn't followed down to the reactants and the products."]}}]}}, "comparison": {"about": "These are calculated steps on ideal slabs, and no forecast of whether or where a film grows, even where the methods agree. A rule that we built on such steps called 22 of 50 published cases of selective deposition rightly (44%), where always saying “no selectivity” gets 25. What follows comes from the same states as the rates above. The precursor's uptake is how often an empty site gains it for at least a second. Where the bound molecule stays that long, every collision is assumed to count, less any that a calculated saddle before that state turns back. Otherwise it's the collisions times the chance of its likeliest reaction that leaves its central atom there. It has a range where a product can fall back or carry that atom off, or where the whole molecule, if it ignored its neighbours, would fill most sites but leaves within a second, as the further step that uses that state up takes a second or no time. Where r²SCAN+rVV10 has a by-product leave within that second, its calculated exit is the further step, and gives no range. By our own criterion the inhibitor stays where a lone molecule takes the layer's form within 100 s at 100 Pa, and then can't return to the gas within a second. A form that loses an H to a metal, or an acidic one to a bare metallic nitride's N or a metal's adsorbed O (whose hop to the metal is assumed), stays instead unless it's over 0.2 eV uphill in free energy, with that H adsorbed or gone as H₂ at 0.1 Pa, and always where we lack the H's energy. The layer is then taken to be complete, unless heat removes one of its molecules, or takes one over the top of a scission on a metal (other than a β hydrogen's), within a second, which may only thin it, and the precursor then has no rate. Nor has it where a form that wouldn't last crosses such a top, or loses one of two fragments other than H, sooner than it returns to the gas. Otherwise, where no form stays the surface is taken to be clean, though a few molecules may still break there, and where only another form does, whose layer wasn't calculated, the precursor has no rate. A layer is full by our own cut-off on what a further molecule gains, and a missing molecule's site is as it was before the inhibitor came. Further bonds, cross-links and reactions of a molecule's leftover ligands are left out, and only a few sorts of loss were searched. A form that has given off a by-product is assumed not to return, though on a hydroxylated oxide it might, by taking a neighbouring OH's proton.", "the_inhibitor's_fate": {"TiN(100)": {"note": "These leave out its decomposition, which has no calculated rate.", "r²SCAN+rVV10": ["stays unless it decomposes", "stays unless it decomposes", "stays unless it decomposes"], "rev-vdW-DF2": ["stays unless it decomposes", "stays unless it decomposes", "stays unless it decomposes"], "optB88-vdW": ["stays unless it decomposes", "stays unless it decomposes", "stays unless it decomposes"]}, "Si₃N₄": {"r²SCAN+rVV10": ["reacts too slowly to stay", "reacts too slowly to stay", "reacts too slowly to stay"], "rev-vdW-DF2": ["reacts too slowly to stay", "reacts too slowly to stay", "reacts too slowly to stay"], "optB88-vdW": ["reacts too slowly to stay", "reacts too slowly to stay", "reacts too slowly to stay"], "HSE06-D3(BJ)": ["reacts too slowly to stay", "reacts too slowly to stay", "reacts too slowly to stay"], "ωB97M-V": ["reacts too slowly to stay", "reacts too slowly to stay", "reacts too slowly to stay"]}}, "log10_of_the_precursor's_uptake_on_TiN(100)_over_that_on_Si₃N₄": {"without the inhibitor": {"r²SCAN+rVV10": ["9.8 to 14.6", "7.6 to 13.8", "4.3 to 12.1"], "rev-vdW-DF2": ["6.8 to 14.6", "3.6 to 12.0", "0.9 to 9.7"], "optB88-vdW": ["6.6 to 12.8", "3.6 to 11.2", "0.9 to 9.0"], "spread": [3.2, 4.0, 3.4]}}, "at_250_C": {"the inhibitor": "By r²SCAN+rVV10, on TiN(100) the inhibitor stays unless it decomposes, and on Si₃N₄ it reacts too slowly to stay. On TiN(100) the layer's form lasts only if the H that it loses is carried off. On TiN(100) no rate is given for the layer's loss by heat.", "without the inhibitor": "By r²SCAN+rVV10, on TiN(100) the precursor is taken up by reacting (Ru(tmm)(CO)₃ → Ru(tmm)(CO)₂* + CO*), at about 10^3 s⁻¹, or at about 10^4 s⁻¹ if the product of another path (Ru(tmm)(CO)₃ → RuC₇H₆O₃*, with new covalent bonds), which can fall back, is used up at once. On Si₃N₄ the precursor is taken up by reacting (Ru(tmm)(CO)₃ → Ru(tmm)(CO)₂* + CO), at about 10^-10 s⁻¹, or at about 10^-5 s⁻¹ if the product of another path (N–H* + Ru(tmm)(CO)₃ → N–Ru(CO)₃(tmm·H)*), which can fall back, is used up at once. Its calculated uptake is at least tenfold faster on TiN(100) by all 3 methods."}}, "run_times": {"about": "Measured hours of all the calculations that this pair draws on, most of which other records share. A card is a GPU.", "programs": ["dft", "dft", "PET-MAD-S 1.6.0", "simple-dftd3 1.7"], "r²SCAN+rVV10": {"core_hours": 1366.07}, "rev-vdW-DF2": {"core_hours": 164.37}, "optB88-vdW": {"core_hours": 159.73}, "HSE06-D3(BJ)": {"core_hours": 1.88, "card_hours": 0.1}, "ωB97M-V": {"core_hours": 2.62, "card_hours": 0.18}, "searches, and other runs": {"core_hours": 653.83, "card_hours": 0.24}}}